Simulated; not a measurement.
{"formula": "Sr2MnO4", "space_group": "I4/mmm", "property": "electric field gradients and quadrupole couplings", "method": {"name": "r²SCAN+U (U = 1.7 eV on Mn)", "program": "dft", "known_error": "In our tests on 74 crystals, none a known magnet or with a U, 83 quadrupole couplings lay typically 10% from the measured ones, but small ones can be far off, and in four salts with nearly degenerate d orbitals Fe's Mössbauer splittings were mostly 1.6 to 3 times too large."}, "notes": ["The gradients are for atoms at rest. Vzz is the tensor's principal value of largest size. A coupling is the size of eQVzz/h, for the isotope's tabulated quadrupole moment Q (Stone, IAEA, INDC(NDS)-0833, 2021). A site's number counts its element's sites in the structure's order.", "The gradients are those of the magnetic state, whose order, uneven filling of the orbitals or slight distortion can give a site a gradient or an asymmetry that the structure's symmetry forbids. Where it makes a site's atoms differ, the largest is given. An NQR line leaves out the hyperfine field of that order, which would split it.", "The remaining notes are on the crystal's structure and ground state.", "In our tests on oxides, the gap in r²SCAN with a U missed measured ones by 0.5 eV on average, and was about as often too wide as too narrow.", "r²SCAN+U can choose the wrong magnetic order, or give one to a crystal that really has none."], "structure": {"cell": {"a": 3.789, "c": 12.494}, "sites": [["Sr", "4e", 0, 0, 0.3557], ["Mn", "2a", 0, 0, 0], ["O", "4c", 0, 0.5, 0], ["O", "4e", 0, 0, 0.1554]], "relaxed_in": "r²SCAN+U (U = 1.7 eV on Mn)", "starting_structure": "a measured one from the Crystallography Open Database"}, "values": {"sites": {"Sr": {"Vzz_1e21_V_per_m2": -1.28, "asymmetry": 0.01, "isotope": "87Sr", "quadrupole_coupling_size_MHz": 9.42, "highest_NQR_line_MHz": 1.57}, "Mn": {"Vzz_1e21_V_per_m2": -3.67, "asymmetry": 0.0, "Vzz_axis": "along c (towards a neighbouring O)", "isotope": "55Mn", "quadrupole_coupling_size_MHz": 29.3, "highest_NQR_line_MHz": 8.78}, "O1": {"Vzz_1e21_V_per_m2": 11.7, "asymmetry": 0.06, "isotope": "17O", "quadrupole_coupling_size_MHz": 7.27, "highest_NQR_line_MHz": 2.18}, "O2": {"Vzz_1e21_V_per_m2": 7.13, "asymmetry": 0.0, "isotope": "17O", "quadrupole_coupling_size_MHz": 4.41, "highest_NQR_line_MHz": 1.32}}}, "ground_state": {"method": "r²SCAN+U", "program": "dft", "energy_above_hull_meV_per_atom": 0, "magnetic_order": "antiferromagnetic"}, "notes_on_the_results": {"notes": ["By Löwdin's projections, Mn's d orbitals hold 4.99 electrons, and dxy + dx²−y² − (dxz + dyz)/2 − dz² is −0.11, with z along the axis of Vzz. These counts move charge from anions to cations, so they compare only between sites with like neighbours, and to about 0.03 electron. A positive imbalance makes Vzz more positive, but uneven p orbitals, which aren't counted, often outweigh it."]}, "run_times": {"this_property": ["r²SCAN+U single point with electric field gradients (14 atoms, 200 k-points, spin-polarised): 14 s on 16 vCPUs (AMD EPYC).", "r²SCAN+U single point (14 atoms, 200 k-points, spin-polarised): 13 s on 16 vCPUs (AMD EPYC).", "Together these used 7.2 vCPU-minutes."]}}